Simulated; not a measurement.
{"fragment": "HF", "formula": "HF", "face": "Mo(110)", "about": "Part of a network of reactions for the thermal atomic layer deposition of Mo on itself. The slab was cut from the crystal at rev-vdW-DF2's lattice (a = 3.149 Å), and is 6.7 Å thick, with its lowest 50% of atoms held. In rev-vdW-DF2's tests of this slab with Cl, CO and an adatom, a finer k-mesh than the energies' moved an energy of adsorption by up to 0.03 eV (1.5%), a wider cell (where the site was the same) by 0.02 eV (0.8%), and more held layers by 0.02 eV (0.9%), where the percentages are of those energies' mean size. ", "method": "Plane-wave PAW DFT. rev-vdW-DF2 made the structures and vibrations, from starts that learned potentials proposed, and r²SCAN+rVV10, optB88-vdW and RPBE are single points on those structures. optB88-vdW is close kin to rev-vdW-DF2, so their agreement shows little, and RPBE has no dispersion, so it binds large fragments too weakly. A star marks what is adsorbed. Each fragment is alone in its cell on a clean face, where a film that grows is crowded and rough. Energies are electronic, with no zero-point energy unless they say so. The slab is Mo64, with its lowest 32 atoms held, in a cell of 1.12 nm² by 22.5 Å, with a dipole correction. Its k-mesh is 2×2 shifted for structures and 3×3 for energies, which are extrapolated from a Gaussian smearing of 0.2 eV. Each energy had a search for lower electronic states. rev-vdW-DF2's also tested for a magnet, and the other methods have spin only where it found one. Free molecules and solids were relaxed in rev-vdW-DF2 too, in cells and meshes of their own, and each method has one cutoff for them and the slab. Atoms count as bonded within 1.22 times the sum of their covalent radii plus 0.1 Å, and hollows of different stacking aren't told apart. Wavenumbers are with the slab held still, so by the reduced mass the stretch of a bond to one of its atoms is too low, by up to about half where that atom is much the lighter.", "search": "The learned potential PET-MAD relaxed 32 starts, which were made by docking it at random sites. It then tried 16 changes to the lowest. Another learned potential relaxed 48 more starts. DFT relaxed 4 of the proposed structures.", "known_errors": ["Against 9 binding energies of H, O and small molecules on Ru, Rh and Ir, derived from measurements, the mean absolute error was 0.33 eV (29% of the mean size) in rev-vdW-DF2, 0.49 (43%) in r²SCAN+rVV10, 0.33 (29%) in optB88-vdW and 0.29 (25%) in RPBE. In rev-vdW-DF2, all of them were too strong. RPBE's error is mostly that of NH₃ and two alkanes, which it binds too weakly or not at all. In rev-vdW-DF2, 7 differences between them of over 0.2 eV (0.61 on average) were 25% off, and 100% had the right sign. So rev-vdW-DF2 missed our pass mark (0.2 eV and 25%, with differences under 50% off and 85% right in sign). Trends between faces are barely tested. No measured case had a halogen, a precursor or a large ligand, or was on Mo or a compound.", "A random 75 early fragments were searched again, about three times as hard and from another seed. In rev-vdW-DF2 that found a state over 0.1 eV lower (3% of a mean formation energy) in 6 of them, by at most 0.8 eV. The larger ones among them had had about 50 to 65 starts on PET-MAD, where later ones have 112."], "first_starts_that_became_something_else_on_PET-MAD": {"F* + H*": 9}, "adsorption_energy_eV": {"reaction": "HF(g) → HF*", "rev-vdW-DF2": -0.32, "r²SCAN+rVV10": -0.41, "optB88-vdW": -0.32, "RPBE": -0.05, "range": "0.36 eV, 131% of their mean size (0.09 eV without RPBE)", "signs": "agree"}, "desorption": {"about": "Whole, by detailed balance with an ideal gas, assuming that every collision sticks with no barrier, on 15 sites a nm². It may react sooner. The adsorbate's atoms vibrate harmonically on a rigid slab, with imaginary modes and those under 50 cm⁻¹ raised to that, which understates the entropy of what is loosely bound.", "°C": [200, 300, 400], "rev-vdW-DF2_zero_point_change_on_adsorbing_eV": 0.01, "free_energy_of_adsorption_at_10_Pa_eV": {"rev-vdW-DF2": [0.62, 0.81, 1.0], "r²SCAN+rVV10": [0.53, 0.72, 0.91], "optB88-vdW": [0.61, 0.81, 1.0], "RPBE": [0.89, 1.08, 1.27]}, "log10_rate_constant_per_s": {"rev-vdW-DF2": [10.9, 11.4, 11.7], "r²SCAN+rVV10": [9.9, 10.6, 11.0], "optB88-vdW": [10.8, 11.3, 11.6], "RPBE": [13.7, 13.7, 13.7], "range": [3.8, 3.1, 2.7], "range_without_RPBE": [1.0, 0.8, 0.7]}}, "in_rev-vdW-DF2": {"bonded": "F to 1 Mo", "bonds_to_the_slab_Å": {"F1–Mo(s)": [2.44]}, "own_bonds_Å": {"F1–H2": 0.97}, "bader_charge_e": -0.13, "bader_charges_e": {"F1": -0.75, "H2": 0.62}, "work_function_eV": {"clean": 4.84, "with_it": 4.86}, "d_band_centre_of_the_bonded_atoms_when_clean_eV": -0.21, "largest_move_of_a_slab_atom_Å": 0.05, "wavenumbers_cm-1": "57 92 148 150 534 3126", "poses_and_their_eV_above_it_on_the_structures_mesh": [["F to 1 Mo", 0.0], ["F to 1 Mo", 0.03]], "structure_Å": "F1 0.00 0.00 2.47; H2 0.51 0.78 2.18; Mo(s) -0.20 -0.29 0.05"}, "run_times": ["a search for a fragment's poses with the learned potential PET-MAD (66 atoms): 83 s on 16 vCPUs (AMD EPYC).", "relaxations with a learned potential, and not DFT (66 atoms): 5 s on one shared H100.", "rev-vdW-DF2 relaxation of a slab, 5 runs (64 to 66 atoms): 29 to 83 s each on 16 vCPUs (AMD EPYC).", "rev-vdW-DF2 single point on a slab, with a search for lower electronic states, 3 runs (64 to 66 atoms): 19 to 242 s each on 16 vCPUs (AMD EPYC).", "r²SCAN+rVV10 single point on a slab, with a search for lower electronic states, 2 runs (64 to 66 atoms): 101 to 123 s each on 16 vCPUs (AMD EPYC).", "optB88-vdW single point on a slab, with a search for lower electronic states, 2 runs (64 to 66 atoms): 33 to 37 s each on 16 vCPUs (AMD EPYC).", "RPBE single point on a slab, with a search for lower electronic states, 2 runs (64 to 66 atoms): 32 to 35 s each on 16 vCPUs (AMD EPYC).", "rev-vdW-DF2 force constants of an adsorbate by finite differences in the DFT code (66 atoms): 157 s on 16 vCPUs (AMD EPYC)."]}